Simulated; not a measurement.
{"formula": "Ca2ZnWO6", "space_group": "C2/m", "property": "relaxed structure and formation energy", "method": {"name": "r²SCAN", "program": "dft", "known_error": "On oxides and halides in our tests, it missed measured formation enthalpies by 0.07 eV per atom and volumes by 1% on average. Its competing phases and elements may have used any of our builds. Put on one zero, their energies agreed within 0.13 meV per atom in nine of ten, but about one magnetic run in fifty ended in another state."}, "notes": ["A learned potential took the relaxation's first steps, and DFT finished it. No distortion of lower symmetry was looked for, except any that an order of spins or orbitals brings, so the crystal may be unstable against one.", "The values with spin–orbit coupling rest on a further run, with no atom moved. All the others leave it out.", "The hull is built from a list of measured and predicted phases of these elements, in the same method. Most of those were relaxed by a learned potential and then loosely by DFT, which in a few left the potential's cell as it was.", "In our tests the cohesive energies of 22 transition metals missed by 0.4 eV per atom on average, and a compound carries its elements' errors in proportion.", "A label such as O1 counts that element's sites, in the structure's order.", "The formation energy is relative to fcc Ca, hcp Zn, bcc W and O₂ molecules.", "Our list of phases has no other structure of this formula, so none was compared.", "In a wide-gap oxide of Ti, V, Nb, Ta, Mo or W, the gap in r²SCAN is typically 0 to 15% below the measured edge of absorption, by our tests.", "With spin–orbit coupling a gap in r²SCAN is usually too narrow, so it needn't be nearer the real one than the gap without."], "structure": {"cell": {"a": 9.498, "b": 5.493, "c": 5.497, "beta": 125.02}, "sites": [["Ca", "4i", 0.2499, 0, 0.7313], ["Zn", "2a", 0, 0, 0], ["W", "2d", 0, 0.5, 0.5], ["O", "4i", 0.2648, 0, 0.1642], ["O", "8j", 0.0551, 0.2567, 0.3168]], "relaxed_in": "r²SCAN", "before_relaxation": {"source": "a calculated one from the Alexandria database", "space_group": "C2/m", "cell": {"a": 9.691, "b": 5.571, "c": 5.549, "beta": 124.66}, "sites": [["Ca", "4i", 0.2499, 0, 0.728], ["Zn", "2a", 0, 0, 0], ["W", "2d", 0, 0.5, 0.5], ["O", "4i", 0.2674, 0, 0.1614], ["O", "8j", 0.0583, 0.2558, 0.3189]]}}, "values": {"formation_energy_eV_per_atom": -2.684, "energy_above_hull_meV_per_atom": 40, "cohesive_energy_eV_per_atom": 5.75, "band_gap_eV": 3.34, "gap_is_direct": false, "least_direct_gap_eV": 3.43, "density_g_per_cm3": 6.02, "volume_Å3_per_atom": 11.74, "magnetic_order": "none", "formation_energy_with_spin_orbit_eV_per_atom": -2.678, "band_gap_with_spin_orbit_eV": 3.23, "least_direct_gap_with_spin_orbit_eV": 3.3, "dimensions_of_bonding": 3, "is_polar": false, "nearest_neighbours_Å": {"W–O": 1.91, "Zn–O": 2.06, "Ca–O": 2.3}, "neighbours": {"Ca": "7 O (5 at 2.30 to 2.42 and 2 at 2.83 Å) [4 more O at 3.09 to 3.14 Å]", "Zn": "6 O (4 at 2.06 and 2 at 2.13 Å) [ZnO₆ octahedron, angles 86 to 94°]", "W": "6 O (2 at 1.91 and 4 at 1.92 Å) [WO₆ octahedron]", "O1": "1 W at 1.91 Å, 1 Zn at 2.13 Å and 3 Ca (1 at 2.30 and 2 at 2.83 Å)", "O2": "1 W at 1.92 Å, 1 Zn at 2.06 Å (W–O–Zn 155°) and 2 Ca at 2.40 and 2.42 Å"}, "shortest_distances_of_other_pairs_Å": {"Ca–W": 3.27, "Ca–Zn": 3.29, "Ca–Ca": 3.74, "Zn–W": 3.89}, "lowest_mixture_of_other_formulas": [{"formula": "Ca3WO6", "space_group": "R-3", "share_of_atoms": 0.5, "formation_energy_eV_per_atom": -3.067, "structure_is_from": "the Materials Project"}, {"formula": "CaWO4", "space_group": "I4_1/a", "share_of_atoms": 0.3, "formation_energy_eV_per_atom": -2.876, "structure_is_from": "the Materials Project"}, {"formula": "ZnO", "space_group": "P6_3mc", "share_of_atoms": 0.2, "formation_energy_eV_per_atom": -1.636, "structure_is_from": "the Materials Project"}], "energy_above_that_mixture_meV_per_atom": 40}, "notes_on_the_results": {"notes": ["Through its 7 O, Ca shares edges with 4 Ca, 3 Zn and 3 W, and corners with 2 Ca, 1 Zn and 1 W. Through its 6 O, Zn shares edges with 6 Ca, and corners with 2 Ca and 6 W. Through its 6 O, W shares edges with 6 Ca, and corners with 2 Ca and 6 Zn.", "The Ca₃WO₆ in the mixture lies 8 meV per atom below a measured form, which is in space group P2_1/c (COD 1563081).", "No moments survive from a start with parallel spins.", "The band gap is indirect, from the zone-boundary point k = (1, 0, −0.5) to the zone-boundary point k = (0, 0, 0.5). The least direct gap lies at the zone-boundary point k = (0, 0, 0.5). Here k is in the reciprocal axes of the conventional cell."]}, "run_times": {"relaxation_and_ground_state": ["The learned potential PET-MAD, first guess at the structure, which DFT may not use (10 atoms): 15 s on 4 vCPUs (AMD EPYC).", "r²SCAN single point, 3 runs (10 atoms): from 6 s (48 k-points) to 17 s (7×7×7 k-mesh) on 4 vCPUs (AMD EPYC), summing to 35 s.", "r²SCAN relaxation (10 atoms, 72 k-points, 5 steps): 13 s on 4 vCPUs (AMD EPYC).", "r²SCAN single point with band energies, 2 runs (10 atoms, 72 k-points): 12 s (bands at 37 k-points) and 16 s (bands at 143 k-points) on 4 vCPUs (AMD EPYC).", "r²SCAN+SOC single point with band energies (10 atoms, 48 k-points, bands at 10 k-points): 16 s on 4 vCPUs (AMD EPYC).", "r²SCAN+SOC single point with band energies (10 atoms, 48 k-points, with a search for the band edges over many further k-points): 13 s on 16 vCPUs (AMD EPYC).", "Together these used 11 vCPU-minutes."]}}